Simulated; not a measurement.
{"step": "Al(CH3CH(CH2)CH3)3* → Al(CH3CH(CH2)CH3)2* + CH3CH(CH2)CH3*", "covered_by": "O*, 22 in the cell, or 13.6 a nm²", "abbreviations": {"CH3CH(CH2)CH3": "isobutyl, C4H9"}, "face": "RuAl(100)", "about": "Part of a network of reactions for the thermal atomic layer deposition of RuAl on itself. The slab was cut from the crystal at rev-vdW-DF2's lattice (a = 2.993 Å), and is 8.8 Å thick, with its lowest 57% of atoms held and Al outermost. In rev-vdW-DF2 it had the lowest surface energy of 8 endings of 5 low-index faces that aren't polar, each in its smallest cell, at chemical potentials midway between those of the film's equilibria with its two neighbouring solids. In rev-vdW-DF2's tests of this slab with Cl, CO and an adatom, a finer k-mesh than the energies' moved an energy of adsorption by up to 0.02 eV (0.9%), a wider cell (where the site was the same) by 0.02 eV (0.9%), and more held layers by 0.02 eV (1.2%), where the percentages are of those energies' mean size.", "method": "Plane-wave PAW DFT in our DFT code. rev-vdW-DF2 made the structures and vibrations, from starts that learned potentials proposed, and r²SCAN+rVV10, optB88-vdW and RPBE are single points on those structures. optB88-vdW is close kin to rev-vdW-DF2, so their agreement shows little. RPBE has no dispersion, so it binds large fragments too weakly, to the slab and to each other. A star marks what is adsorbed. Energies are electronic, with no zero-point energy unless they say so. PET-MAD ran with D3 dispersion. The slab is Al72Ru54, with its lowest 72 atoms held, in a cell of 1.61 nm² by 30 Å, with a dipole correction. Its k-mesh is 2×2 shifted for structures and 3×3 for energies, which are extrapolated from a Gaussian smearing of 0.2 eV. Each energy had a search for lower electronic states. rev-vdW-DF2's also tested for a magnet, and the other methods have spin only where it found one. In a bond or a structure the slab's atoms are marked (s) and the layer's (l), and z is from the slab's highest atom under the layer alone. Atoms count as bonded within 1.22 times the sum of their covalent radii plus 0.1 Å, and hollows of different stacking aren't told apart. Wavenumbers are with the slab held still, so by the reduced mass the stretch of a bond to one of its atoms is too low, by up to about half where that atom is much the lighter. The layer is held still too, so the stretch of a heavy atom's bond to one of its light atoms can be several times too low. The layer's copies are spectators, and whatever the equation names is added to them. Every structure has that same count, which stay whole on the slab but are arranged anew, and its energy is taken against the layer alone, as its own search arranged it, which needn't be the lowest way. What is added can squeeze the spectators into the rest of a small cell, which can cost more than on a wide face at this coverage. Only a metal atom that is added, bare or in a complex, may bond to spectators, and not if one of its ligands is their like. Any other bond to one counts as another species, and so as another step. Whether such a layer would form, or last at a process's temperature, isn't tested here. Each reactant and product is at its lowest found, in a cell of its own with the whole layer. But Al(CH3CH(CH2)CH3)3* was sought by landing the free molecule, so a lower form may lie behind a barrier. A path may pass through such a form, and the values still count from the given one.", "the_layer_alone_in_rev-vdW-DF2": {"copies_by_their_bonds": {"O to 3 Al": 8, "O to 3 Al and 1 Ru": 5, "O to 2 Al and 1 Ru": 4, "O to 2 Al": 3, "O to 2 Al and 2 Ru": 1, "O to 3 Al and 2 Ru": 1}, "it_rebuilds_the_face": "It moves atoms of the slab by up to about 1.7 Å."}, "search": "The learned potential PET-MAD began 18 scans and 40 guesses with the bonds half made, tried tops in 112 further arrangements of the spectators, and refined the lowest. A further search put DFT's top on the clean face among the spectators. DFT tried only the lowest few paths, and a lower one may exist. Moves between sites, of the spectators too, are taken to be faster than the step.", "known_errors": ["Against 15 barriers of small molecules on Ru, Rh, Ir and NiAl, derived from measurements (three are those of functionals that match molecular beams, one of them RPBE), the mean absolute error was 0.41 eV (46% of the mean size) in rev-vdW-DF2, 0.50 (55%) in r²SCAN+rVV10, 0.35 (39%) in optB88-vdW and 0.16 (18%) in RPBE. On average rev-vdW-DF2 put the 7 from the gas 0.56 eV (77%) too low, the 5 splittings on the surface 0.29 eV (31%) too low and the 3 recombinations 0.28 eV (22%) too high. In rev-vdW-DF2, 29 differences between them of over 0.2 eV (0.87 on average) were 58% off, and 86% had the right sign. So rev-vdW-DF2 missed our pass mark (0.2 eV and 25%, with differences under 50% off and 85% right in sign). RPBE met it. Trends between faces are barely tested. No measured case had a halogen, a precursor or a large ligand, or was on Mo or a silicide.", "In all 26 whole reactions that were checked against tabulated enthalpies (of metal halides, carbonyls and RuO₄), all four methods put the way from the gaseous precursor to the film too far uphill, by a mean 1.6 to 1.9 eV a molecule (47% to 57% of the mean size). Their spread doesn't show this error, and how it's shared among the steps is unknown.", "That check is of clean faces. Among spectators only two values were checked, water's binding among O on Ru and CO's barrier to burning among O on Rh (with 0.44 of a layer, against the measured 0.5), and the mean absolute error was 0.18 eV (20% of the mean size) in rev-vdW-DF2, 0.33 (37%) in r²SCAN+rVV10, 0.18 (21%) in optB88-vdW and 0.27 (30%) in RPBE. These are too few for a pass.", "A lower arrangement may exist. A fragment that is no step's reactant has seldom had such a start.", "Of 161 random states and tops on covered faces, a search twice as long from another seed found one lower by over 0.1 eV for 29 (18%), by 1.12 eV at most, and only a higher one for 25. It found one for 1 of the 2 that had none.", "In 14 random cases with no spin in the narrower cells, VASP's r²SCAN+rVV10 gave the saddles' heights over their two ends within 0.008 eV of this program's on average (1.0% of their mean size), and 0.04 eV at worst."], "outcome": "The top is a saddle that was converged on DFT's forces, with a negative curvature along its mode. DFT relaxations from its two sides gave the structures before and after it. Those could stop at 0.05 eV/Å, so either may be a shelf and no true minimum.", "top_above_the_free_molecule_eV": {"covered": {"rev-vdW-DF2": -2.43, "r²SCAN+rVV10": -2.81, "optB88-vdW": -2.77, "RPBE": -0.16, "range": "2.65 eV, 130% of their mean size (0.38 eV without RPBE)", "signs": "agree"}, "clean": {"rev-vdW-DF2": -0.97, "r²SCAN+rVV10": -0.82, "optB88-vdW": -1.16, "RPBE": 0.55}}, "rise_of_the_top_from_the_clean_face_eV": {"rev-vdW-DF2": -1.46, "r²SCAN+rVV10": -2.0, "optB88-vdW": -1.61, "RPBE": -0.71, "range": "1.29 eV, 89% of their mean size (0.54 eV without RPBE)", "signs": "agree"}, "in_rev-vdW-DF2": {"apart": {}, "along_the_path": {"before": {"eV_against_the_top_on_the_structures_mesh": -0.6, "parting_Al1–C2_Å": 2.0, "bonded": "C to 1 Al; Al to a spectator's O"}, "top": {"eV_against_the_top_on_the_structures_mesh": 0.0, "parting_Al1–C2_Å": 2.12, "bonded": "C to 1 Al; H to 1 Al; Al to a spectator's O"}, "after": {"eV_against_the_top_on_the_structures_mesh": -0.6, "parting_Al1–C2_Å": 3.04, "bonded": "C to 1 Al; Al to a spectator's O"}}, "at_the_top": {"bonds_to_the_slab_Å": {"C2–Al(s)": [2.22], "H4–Al(s)": [2.0]}, "own_bonds_Å": {"Al1–C2": 2.12, "C2–C5": 1.54, "C5–C7": 1.53, "C5–C11": 1.53, "Al1–C15": 2.0, "C15–C18": 1.54, "C18–C20": 1.53, "C18–C24": 1.53, "Al1–C28": 2.05, "C28–C31": 1.54, "C31–C33": 1.53, "C31–C37": 1.53}, "bader_charge_e": 0.09, "bader_charges_e": {"Al1": 2.32, "C2": -0.77, "C5": 0.09, "C7": 0.02, "C11": 0.02, "C15": -0.66, "C18": 0.1, "C20": 0.02, "C24": 0.03, "C28": -0.61, "C31": 0.09, "C33": 0.02, "C37": 0.03}, "work_function_eV": {"the_layer_alone": 4.99, "with_it": 4.74}, "wavenumbers_cm-1": "40 47 56 65 75 80 88 95 108 112 121 134 142 148 179 208 212 223 228 236 245 264 270 328 340 361 368 372 373 405 430 455 489 529 545 581 654 662 731 790 801 813 887 893 896 929 939 940 944 948 951 954 959 986 1007 1011 1020 1103 1132 1159 1159 1160 1168 1171 1187 1196 1296 1297 1310 1312 1323 1325 1339 1345 1348 1352 1363 1364 1378 1399 1423 1425 1429 1434 1438 1439 1439 1448 1450 1451 1453 1454 1460 2796 2819 2846 2868 2878 2879 2901 2927 2928 2929 2932 2933 2935 2945 2972 2984 2987 2988 2992 2998 3000 3003 3004 3007 3009 3024 3030", "to_the_nearest_spectators_Å": ["Al1–O(l) 1.87", "H3–O(l) 2.21", "H30–O(l) 2.33"], "structure_Å": "Al1 0.00 0.00 2.27; C2 0.05 -2.07 1.81; H3 0.70 -1.94 0.91; H4 -1.05 -2.02 1.70; C5 0.48 -3.20 2.76; H6 0.42 -4.18 2.25; C7 1.94 -3.04 3.21; H8 2.25 -3.89 3.83; H9 2.62 -2.98 2.34; H10 2.06 -2.12 3.80; C11 -0.48 -3.26 3.95; H12 -0.21 -4.09 4.62; H13 -1.52 -3.43 3.61; H14 -0.45 -2.33 4.53; C15 0.72 0.49 4.08; H16 0.80 -0.46 4.64; H17 -0.09 1.04 4.58; C18 2.03 1.28 4.28; H19 2.19 1.40 5.37; C20 1.93 2.68 3.68; H21 1.78 2.64 2.59; H22 2.85 3.26 3.87; H23 1.09 3.24 4.11; C24 3.25 0.53 3.74; H25 3.41 -0.41 4.28; H26 3.12 0.28 2.67; H27 4.17 1.13 3.83; C28 -1.96 0.41 1.86; H29 -2.47 -0.58 1.80; H30 -1.87 0.84 0.84; C31 -2.88 1.34 2.68; H32 -3.83 1.51 2.11; C33 -2.24 2.71 2.91; H34 -1.91 3.16 1.96; H35 -1.35 2.62 3.55; H36 -2.94 3.40 3.39; C37 -3.28 0.68 4.00; H38 -3.94 1.33 4.58; H39 -3.81 -0.27 3.82; H40 -2.39 0.47 4.61; Al(s) -0.79 -2.95 -0.06; O(l) 0.80 0.75 0.76; O(l) 2.31 -2.95 -0.22; O(l) -3.67 0.90 -0.65"}}, "notes": ["In rev-vdW-DF2 the minimum just before the top lies 1.37 eV below the lowest state that the reactant's own search found, so no energy or rate is taken from that state.", "The two faces' tops are bound in unlike ways, so their difference includes a change of path."], "doubts": ["Some of these results are doubtful; see the notes after them."], "notes_on_the_results": {"doubts": ["On a rigid slab the saddle has no imaginary mode, so its lowest one is left out of the rates.", "The top, with the layer, moves an atom of the slab by about 1.95 Å, so it doesn't simply lie on the face as that was cut."]}, "run_times": ["a search for a fragment's layers with the learned potential PET-MAD (162 atoms): 6,074 s on 16 vCPUs (Intel Xeon).", "anneals by molecular dynamics, and relaxations with a learned potential, and not DFT (148 atoms): 126 s on one shared H100.", "relaxations with a learned potential, and not DFT (148 atoms): 4 s on one shared H100.", "rev-vdW-DF2 relaxation of a slab in our DFT code, 5 runs (148 atoms): 203 to 365 s each on 16 vCPUs (AMD EPYC, Intel Xeon).", "rev-vdW-DF2 single point on a slab in our DFT code, with a search for lower electronic states, 6 runs (148 to 188 atoms): 57 to 903 s each on 16 vCPUs (AMD EPYC, Intel Xeon).", "a search for a fragment's poses with the learned potential PET-MAD (166 atoms): 1,411 s on 16 vCPUs (AMD EPYC).", "a search for a step's saddles with the learned potential PET-MAD, 3 runs (166 to 188 atoms): 3,915 to 9,215 s each on 16 vCPUs (AMD EPYC, Intel Xeon).", "a search for a fragment's poses among spectators with the learned potential PET-MAD (188 atoms): 2,638 s on 16 vCPUs (AMD EPYC).", "rev-vdW-DF2 search for a saddle and its ends in our DFT code, with the learned potential PET-MAD choosing the steps, 3 runs (188 atoms): 1,045 to 7,274 s each on 16 vCPUs (AMD EPYC, Intel Xeon).", "r²SCAN+rVV10 single point on a slab in our DFT code, with a search for lower electronic states, 3 runs (148 to 188 atoms): 248 to 1,255 s each on 16 vCPUs (AMD EPYC, Intel Xeon).", "optB88-vdW single point on a slab in our DFT code, with a search for lower electronic states, 3 runs (148 to 188 atoms): 94 to 259 s each on 16 vCPUs (AMD EPYC, Intel Xeon).", "RPBE single point on a slab in our DFT code, with a search for lower electronic states, 3 runs (148 to 188 atoms): 149 to 281 s each on 16 vCPUs (AMD EPYC, Intel Xeon).", "rev-vdW-DF2 force constants of an adsorbate by finite differences in our DFT code, 7 runs (188 atoms): 1,176 to 3,198 s each on 16 vCPUs (AMD EPYC, Intel Xeon)."]}